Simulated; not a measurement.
{"formula": "SrAl2O4", "space_group": "P2_1", "property": "relaxed structure and ground state", "method": {"name": "BEEF-vdW", "program": "VASP 6.6.1", "in_general": "The crystal is relaxed with density functional theory in VASP, a plane-wave PAW code, using BEEF-vdW, a nonlocal van der Waals functional that was trained on molecules, solids and surfaces, with spin. DFT starts from a learned potential's guess (PET-MAD or PET-OMat) where that lies near the starting structure, and from the starting structure too where the guess goes far. A few collinear magnetic orders are tried wherever a moment survives, and the relaxation keeps the starting symmetry unless such an order lowers it. All this is at 0 K, for perfectly ordered crystals, without zero-point energy, spin–orbit coupling or a Hubbard U. VASP gives the energies, forces and stresses, and our own optimiser moves the atoms and the cell, with the stress corrected for the finite cutoff."}, "structure": {"cell": {"a": 5.233, "b": 8.951, "c": 8.563, "beta": 93.53}, "sites": [["Sr", "2a", 0.202, 0, 0.0271], ["Sr", "2a", 0.2543, 0.9934, 0.4857], ["Al", "2a", 0.2046, 0.3225, 0.3188], ["Al", "2a", 0.2203, 0.3224, 0.7073], ["Al", "2a", 0.2739, 0.653, 0.2003], ["Al", "2a", 0.2845, 0.6599, 0.8108], ["O", "2a", 0.0599, 0.1943, 0.8241], ["O", "2a", 0.0893, 0.8225, 0.7981], ["O", "2a", 0.1008, 0.5059, 0.7351], ["O", "2a", 0.1197, 0.2763, 0.5112], ["O", "2a", 0.3497, 0.5007, 0.3261], ["O", "2a", 0.3553, 0.6061, 0.0085], ["O", "2a", 0.4151, 0.177, 0.2702], ["O", "2a", 0.4399, 0.8188, 0.2638]], "relaxed_in": "BEEF-vdW", "starting_structure": "a measured one from the Crystallography Open Database", "before_relaxation": {"space_group": "P2_1", "cell": {"a": 5.163, "b": 8.816, "c": 8.447, "beta": 93.42}, "sites": [["Sr", "2a", 0.202, 0, 0.0292], ["Sr", "2a", 0.2507, 0.9929, 0.4905], ["Al", "2a", 0.2025, 0.3222, 0.3191], ["Al", "2a", 0.2236, 0.3244, 0.7087], ["Al", "2a", 0.2713, 0.6535, 0.2003], ["Al", "2a", 0.2842, 0.6615, 0.8105], ["O", "2a", 0.064, 0.1959, 0.826], ["O", "2a", 0.094, 0.8239, 0.794], ["O", "2a", 0.102, 0.5089, 0.735], ["O", "2a", 0.124, 0.2739, 0.513], ["O", "2a", 0.345, 0.4999, 0.327], ["O", "2a", 0.349, 0.6049, 0.01], ["O", "2a", 0.411, 0.1769, 0.264], ["O", "2a", 0.436, 0.8189, 0.265]]}}, "values": {"volume_Å3_per_atom": 14.3, "density_g_per_cm3": 3.41, "formation_energy_eV_per_atom": -3.118, "band_gap_eV": 4.3, "least_direct_gap_eV": 4.39, "magnetic_order": "none"}, "measured": ["Measured at an unlisted temperature: a = 5.163 Å, b = 8.816 Å, c = 8.447 Å and β = 93.42° (Zeitschrift für anorganische und allgemeine Chemie, 1981; COD 2002284). The relaxed volume is 4.3% larger. In the measured cell, the relaxed fractional coordinates put every atom within 0.06 Å of its measured place."], "notes_on_the_results": {"notes": ["Relaxed SrAl₂O₄: space group P2_1, 28 atoms in the primitive cell, 14.30 Å³ per atom, 3.41 g/cm³", "Neighbours: Sr1 has 7 O at 2.54 to 3.06 Å [1 more O at 3.35 Å]. Sr2 has 7 O (6 at 2.55 to 2.76 and 1 at 3.24 Å) [2 more O at 3.61 to 3.64 Å]. Al1, Al2, Al3 and Al4 have 4 O at 1.76 to 1.79 Å [AlO₄ tetrahedron, angles 102 to 115°]. O1 and O5 have 2 Al at 1.77 to 1.78 Å (124 to 127° apart) and 1 Sr at 2.54 to 2.55 Å. O2 and O6 have 2 Al at 1.77 to 1.78 Å (120 to 140° apart) and 2 Sr (1 at 2.54 to 2.56 and 1 at 3.06 to 3.24 Å). O3, O4, O7 and O8 have 2 Al at 1.76 to 1.79 Å (121 to 138° apart) and 2 Sr at 2.57 to 2.82 Å. The shortest Al–Al distance is 3.09 Å, Sr–Al 3.28 Å and Sr–Sr 3.92 Å.", "Formation energy: −3.118 eV per atom, from fcc Sr (space group Fm-3m), fcc Al (space group Fm-3m) and O₂ molecules.", "Magnetism: no moments survive from a start with parallel spins.", "Band gap (BEEF-vdW): 4.30 eV, indirect, from the zone-boundary point k = (0.5, 0, 0) to Γ. The least direct gap is 4.39 eV, at Γ. Here k is in the reciprocal axes of the conventional cell."]}, "run_times": {"this_calculation": ["The learned potential PET-MAD, first guess at the structure, which DFT may not use (28 atoms): 14 s on 4 vCPUs (Intel Xeon).", "VASP, BEEF-vdW single point, 2 runs (28 atoms): 2.3 min (12 k-points, spin-polarised, light settings) and 4.2 min (54 k-points) on 32 vCPUs (AMD EPYC).", "The learned potential PET-OMat, finite-difference Hessian to precondition DFT's relaxation (28 atoms): 12 s on 4 vCPUs (AMD EPYC).", "VASP, BEEF-vdW relaxation (28 atoms, 12 k-points, 4 steps): 4.7 min on 32 vCPUs (AMD EPYC).", "VASP, BEEF-vdW single point with band energies (28 atoms, 24 k-points, bands at 97 k-points): 11 min on 32 vCPUs (AMD EPYC).", "Together these used 12 vCPU-hours."]}}